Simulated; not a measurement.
{"formula": "GaAs", "space_group": "Pa-3", "property": "relaxed structure and formation energy", "method": {"name": "r²SCAN", "program": "dft", "known_error": "On compounds other than oxides and halides in our tests, it missed measured formation enthalpies by 0.06 eV per atom and volumes by 1.6% on average. Its competing phases and elements may have used any of our builds. Put on one zero, their energies agreed within 0.13 meV per atom in nine of ten, but about one magnetic run in fifty ended in another state."}, "notes": ["A learned potential took the relaxation's first steps, and DFT finished it. No distortion of lower symmetry was looked for, except any that an order of spins or orbitals brings, so the crystal may be unstable against one.", "The hull is built from a list of measured and predicted phases of these elements, in the same method. Most of those were relaxed by a learned potential and then loosely by DFT, which in a few left the potential's cell as it was.", "The list of phases keeps few compounds that are far from stable, so others may well be bound, and the lowest mixture would then be lower.", "The relaxed crystal is itself among the listed phases, one from the Materials Project."], "caution": "Some of these results are doubtful; see the notes after them.", "values": {"formation_energy_eV_per_atom": -0.289, "energy_above_hull_meV_per_atom": 164, "cohesive_energy_eV_per_atom": 3.14, "band_gap_eV": 0.0, "states_at_fermi_level_per_eV_per_atom": 0.002, "unenhanced_sommerfeld_coefficient_mJ_per_K2_per_mol_of_atoms": 0.005, "density_g_per_cm3": 5.7, "volume_Å3_per_atom": 21.08, "magnetic_order": "none", "dimensions_of_bonding": 3, "is_polar": false, "nearest_neighbours_Å": {"Ga–As": 2.41}, "neighbours": {"Ga": "4 As (1 at 2.41 and 3 at 2.51 Å) [GaAs₄, with angles of 101 and 117°]", "As": "4 Ga (1 at 2.41 and 3 at 2.51 Å)"}, "shortest_distances_of_other_pairs_Å": {"Ga–Ga": 3.71}, "lowest_mixture_of_other_formulas": [{"formula": "As", "share_of_atoms": 0.5}, {"formula": "Ga", "share_of_atoms": 0.5}], "energy_above_that_mixture_meV_per_atom": -289}, "measured": ["Measured on GaAs (F-43m): band gap 1.35 eV (direct).", "Measured on GaAs (F-43m): band gap 1.43 eV (bulk).", "Measured on GaAs (phase not stated): band gap 1.42 eV (298 K, direct, high purity).", "Measured on GaAs (F-43m): cohesive energy 3.26 eV per atom (bulk 3D crystal).", "Measured on GaAs (F-43m): cohesive energy 3.34 eV per atom (with the zero-point energy taken out).", "Measured on GaAs (zincblende, F-43m): cohesive energy 3.3 eV per atom.", "Measured on GaAs (sphalerite, F-43m): density 5318 kg/m³, or 5.318 g/cm³.", "Measured on GaAs (zincblende, F-43m): density 5.35 g/cm³ (300 K).", "Measured on GaAs (zincblende, F-43m): density 5.317 g/cm³ (300 K).", "Measured on GaAs (F-43m): formation enthalpy -71 kJ/mol (298 K, thermochemical tables).", "Measured on GaAs (F-43m): formation enthalpy -17 kcal/mol (298 K).", "Measured on GaAs (F-43m): formation enthalpy -71 kJ/mol (298 K).", "Measured on GaAs (F-43m): volume 22.59 Å³/atom (diffraction)."], "structure": {"cell": {"a": 6.961}, "sites": [["Ga", "8c", 0.1573, 0.1573, 0.1573], ["As", "8c", 0.3574, 0.3574, 0.3574]], "relaxed_in": "r²SCAN", "before_relaxation": {"source": "a calculated one from the Open Quantum Materials Database", "space_group": "Pa-3", "cell": {"a": 7.023}, "sites": [["Ga", "8c", 0.1578, 0.1578, 0.1578], ["As", "8c", 0.3588, 0.3588, 0.3588]]}}, "notes_on_the_results": {"notes": ["The states at the Fermi level are averaged over about 0.1 eV. The mesh of k-points doesn't resolve so few, so they and the Sommerfeld coefficient are only rough.", "Through its 4 As, Ga shares corners with 12 Ga (Ga–As–Ga 98 to 118°).", "The formation energy is relative to α-Ga and black As (not its usual form).", "The crystal lies 164 meV per atom above another structure of this formula, a measured one (COD 9008845) in space group F-43m. That structure has a formation energy of −0.454 eV per atom and 22.8 Å³ per atom, and is listed with 2 atoms in its primitive cell. On its own mesh of k-points, that structure's gap is 0.9 eV in r²SCAN (a full calculation, which looks between those k-points, may find it up to 1 eV narrower, or closed).", "No moments survive from a start with parallel spins.", "Any gap is under 0.05 eV, as the valence and conduction bands touch or nearly do. They are at most 0.01 eV apart.", "Its bands, in r²SCAN, touch or overlap only slightly, and that functional can close a real gap."]}, "run_times": {"relaxation_and_ground_state": ["r²SCAN single point, 4 runs (16 atoms): from 9 s (5×5×5 k-mesh, light settings) to 40 s (5×5×5 k-mesh, spin-polarised, light settings) on 4 vCPUs, summing to 98 s.", "r²SCAN relaxation (16 atoms, 108 k-points, 5 steps): 30 s on 4 vCPUs (Intel Xeon Platinum 8259CL).", "r²SCAN single point with band energies, 3 runs (16 atoms, 128 k-points): from 18 s (bands at 2 k-points) to 83 s (bands at 162 k-points) on 4 vCPUs, summing to 2.0 min.", "Together these used 17 vCPU-minutes."]}}